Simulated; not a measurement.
{"formula": "RbCd(CO3)F", "space_group": "P-6m2", "property": "phonon spectrum", "method": {"name": "harmonic phonons by finite displacements in r²SCAN", "program": "Our DFT code for the forces and phonopy 4.13 for the interpolation, with our own scripts for the force constants and sums", "known_error": "In our tests of r²SCAN, 11 of 136 crystals with a measured structure had an imaginary mode, and in 7 crystals whose lowest mode was at 20i to 73i cm⁻¹, VASP's lay within 9 cm⁻¹ of it."}, "notes": ["The force constants are from frozen waves at 4 distinct wavevectors, on a superlattice that is at least 9 Å across.", "The LO–TO splitting is from Born charges and ε∞ found by perturbation theory in our DFT code with r²SCAN.", "The optical frequencies at Γ are without the shift of the longitudinal modes.", "The zone's boundary is listed only where a wave doubles the cell.", "The dispersion's lines are in the reciprocal axes of the conventional cell, and run from Γ up to the wave that doubles the primitive cell. A point with * is interpolated, which is least sure for the lowest branches, and can make a real mode imaginary. At ζ = 0 the longitudinal modes have their shift for that direction. On a superlattice under 10 Å across, a low mode with * can be off by half or more, as one was in our test of HfVGe.", "A negative frequency is an imaginary one.", "The remaining notes are on the crystal's structure and ground state.", "The gap of an oxide of Zn, Cd, In or tetravalent Sn in r²SCAN is often half the real one."], "caution": "Some of these results are doubtful; see the notes after them.", "values": {"has_imaginary_modes": true, "most_imaginary_frequency_cm-1": -246, "most_imaginary_at": "A", "highest_frequency_cm-1": 1543, "optical_frequencies_at_gamma_cm-1": [-246, 92, 92, 120, 134, 134, 168, 168, 182, 182, 202, 308, 708, 708, 847, 1108, 1471, 1471], "highest_longitudinal_frequency_at_gamma_cm-1": 1543, "frequencies_at_zone_boundary_cm-1": {"A": [-246, 65, 65, 66, 66, 129, 129, 142, 143, 162, 162, 192, 192, 234, 348, 708, 708, 853, 1108, 1470, 1470], "M": [-194, 61, 61, 91, 92, 106, 120, 139, 175, 175, 186, 192, 213, 234, 307, 705, 722, 846, 1099, 1466, 1542], "L": [-193, 67, 77, 79, 99, 140, 141, 147, 150, 162, 190, 192, 201, 245, 318, 704, 718, 851, 1099, 1465, 1503]}, "dispersion_cm-1": {"(ζ, 0, 0)": {"ζ = 0": [-246, 0, 0, 0, 92, 100, 120, 134, 167, 168, 182, 182, 202, 244, 308, 708, 712, 847, 1108, 1471, 1543], "ζ = 1/8*": [-239, 19, 24, 47, 91, 100, 119, 135, 169, 172, 180, 183, 204, 241, 308, 708, 714, 847, 1107, 1470, 1543], "ζ = 1/4*": [-222, 38, 45, 81, 89, 102, 116, 138, 171, 178, 182, 184, 208, 236, 307, 707, 717, 846, 1104, 1468, 1543], "ζ = 3/8*": [-202, 54, 57, 90, 90, 110, 113, 139, 174, 176, 186, 190, 212, 234, 307, 705, 720, 846, 1101, 1467, 1542], "ζ = 1/2": [-194, 61, 61, 91, 92, 106, 120, 139, 175, 175, 186, 192, 213, 234, 307, 705, 722, 846, 1099, 1466, 1542]}, "(ζ, ζ, 0)": {"ζ = 0": [-246, 0, 0, 0, 92, 100, 120, 134, 167, 168, 182, 182, 202, 244, 308, 708, 712, 847, 1108, 1471, 1543], "ζ = 1/6*": [-213, 44, 49, 85, 94, 101, 114, 142, 172, 176, 184, 185, 209, 232, 307, 707, 717, 846, 1103, 1471, 1540], "ζ = 1/4*": [-185, 63, 65, 86, 96, 103, 120, 152, 173, 176, 186, 189, 213, 222, 307, 705, 720, 846, 1099, 1478, 1530], "ζ = 1/3*": [-172, 69, 78, 81, 93, 101, 126, 162, 172, 181, 182, 190, 212, 214, 307, 705, 722, 846, 1098, 1488, 1520], "ζ = 1/2": [-194, 61, 61, 91, 92, 106, 120, 139, 175, 175, 186, 192, 213, 234, 307, 705, 722, 846, 1099, 1466, 1542]}, "(0, 0, ζ)": {"ζ = 0": [-246, 0, 0, 0, 92, 92, 121, 134, 134, 168, 168, 182, 182, 238, 375, 708, 708, 851, 1108, 1471, 1471], "ζ = 1/8*": [-246, 18, 18, 45, 91, 91, 128, 133, 133, 167, 167, 184, 184, 237, 372, 708, 708, 851, 1108, 1471, 1471], "ζ = 1/4*": [-246, 35, 35, 85, 86, 86, 131, 131, 143, 165, 165, 187, 187, 234, 363, 708, 708, 852, 1108, 1471, 1471], "ζ = 3/8*": [-246, 51, 51, 77, 77, 119, 129, 129, 152, 163, 163, 190, 190, 233, 353, 708, 708, 853, 1108, 1471, 1471], "ζ = 11/24*": [-246, 61, 61, 70, 70, 129, 129, 136, 148, 162, 162, 192, 192, 234, 348, 708, 708, 853, 1108, 1470, 1470], "ζ = 1/2": [-246, 65, 65, 66, 66, 129, 129, 142, 143, 162, 162, 192, 192, 234, 348, 708, 708, 853, 1108, 1470, 1470]}}, "density_of_states": {"bin_width_cm-1": 100, "percent_of_modes": [19, 36, 8, 5, 0, 0, 0, 10, 5, 0, 2, 3, 0, 0, 6, 4], "percent_imaginary": 4.8}, "mean_frequency_cm-1": null, "zero_point_energy_meV_per_atom": null, "vibrational_entropy_J_per_K_mol_atoms": null, "isochoric_heat_capacity_J_per_K_mol_atoms": null}, "measured": ["Measured: highest zone-centre phonon 1442 cm⁻¹ (powder, FTIR absorption in KBr)."], "structure": {"cell": {"a": 5.086, "c": 4.561}, "sites": [["Rb", "1a", 0, 0, 0], ["Cd", "1d", "1/3", "2/3", 0.5], ["C", "1f", "2/3", "1/3", 0.5], ["O", "3k", 0.8122, 0.1878, 0.5], ["F", "1c", "1/3", "2/3", 0]], "relaxed_in": "r²SCAN", "starting_structure": "a calculated one from the Materials Cloud three-dimensional crystals database, as copied in the data set Massive Atomic Diversity"}, "ground_state": {"method": "r²SCAN", "program": "our DFT code", "energy_above_hull_meV_per_atom": 43, "magnetic_order": "none"}, "repeats": [{"of": "harmonic phonons", "report": ["Where the record gives no value, any figure that this repeat has for it isn't a value either.", "VASP repeated the harmonic phonons with r²SCAN, on our DFT code's structure, at all its wavevectors. The Born charges and ε∞ are our DFT code's.", "Stability of the harmonic phonons in r²SCAN: there are imaginary modes at 4 of the 4 wavevectors that were calculated. The lowest mode is 248i cm⁻¹ at A. It has 100% of its kinetic energy on O, and moves the atoms mostly perpendicular to c. O moves furthest. So the crystal would distort at 0 K, unless zero-point motion prevents it. Heat can make such a structure stable, which harmonic phonons can't show.", "At Γ the optical modes are at 248i, 92 (×2), 119, 134 (×2), 168 (×2), 180 (×2), 203, 308, 709 (×2), 846, 1106 and 1464 (×2) cm⁻¹. That is without the field of a longitudinal wave, with which the highest is 1536 cm⁻¹. No mode elsewhere is higher.", "On the zone's boundary, where a wave doubles the cell, the lowest mode at each point is 248i cm⁻¹ at A, 196i cm⁻¹ at M and 195i cm⁻¹ at L.", "The following don't count as values, since they need every mode to be real. With every imaginary mode, which is 4.8% of all, taken as a real one of the same size, the sums over the zone give a mean frequency of 414 cm⁻¹, a zero-point energy of 76.9 meV per atom, and at 298 K an entropy of 25.8 and a heat capacity of 18.4 J/(K·mol of atoms). The lowest gap in the spectrum runs from 245 to 307 cm⁻¹.", "For this check both codes moved the atoms by about 0.025 Å, and not the first run's 0.003, so our test by energy that the electrons kept their state is looser. VASP's energy at rest isn't tested, since the codes' energies can't be compared.", "VASP repeated the forces on our DFT code's structure. VASP finds a mode of 248i cm⁻¹ at A, so it gives no value that needs every mode to be real."], "run_times": {"this_calculation": ["Our DFT code, r²SCAN single point, 10 runs (7 atoms, 288 k-points): 13 to 19 s each on 4 vCPUs (AMD EPYC), summing to 2.6 min.", "Our DFT code, r²SCAN single point, 17 runs (14 atoms, 144 k-points): 8 to 15 s each on 16 vCPUs (AMD EPYC), summing to 3.1 min.", "phonopy, phonon spectrum and thermal properties from given force constants (7 atoms): 3 s on 4 vCPUs (AMD EPYC)."]}}], "notes_on_the_results": {"notes": ["There are imaginary modes at 4 of the 4 wavevectors that were calculated. The lowest calculated mode is 246i cm⁻¹ at A. It has 100% of its kinetic energy on O, and moves the atoms mostly perpendicular to c. O moves furthest. So the crystal would distort at 0 K, unless zero-point motion prevents it. Heat can make such a structure stable, which harmonic phonons can't show.", "The sums over the modes don't count as values, since they need every mode to be real. With every imaginary mode, which is 4.8% of all, taken as a real one of the same size, the sums over the zone give a mean frequency of 415 cm⁻¹, a zero-point energy of 77.1 meV per atom, and at 298 K an entropy of 25.7 and a heat capacity of 18.4 J/(K·mol of atoms). The lowest gap in the spectrum runs from 245 to 307 cm⁻¹.", "The remaining notes are on the crystal's structure and ground state.", "The crystal lies 43 meV per atom above another structure of this formula, a measured one (COD 4003214) in space group P-6c2."]}, "run_times": {"this_property": ["Our DFT code, r²SCAN single point, 11 runs (7 atoms, 288 k-points): 9 to 17 s each on 4 vCPUs (AMD EPYC), summing to 2.7 min.", "Our DFT code, r²SCAN single point, 17 runs (14 atoms, 144 k-points): 6 to 13 s each on 16 vCPUs (AMD EPYC), summing to 2.9 min.", "Our DFT code, r²SCAN DFPT permittivity and Born charges with their ground state (7 atoms, 162 k-points, further k-points of its own for the field's response): 21 s on 4 vCPUs (AMD EPYC).", "phonopy, phonon spectrum and thermal properties from given force constants (7 atoms): 2 s on 4 vCPUs (AMD EPYC).", "phonopy, phonon density of states from given force constants (7 atoms): 2 s on 4 vCPUs (AMD EPYC).", "phonopy, phonon dispersion from given force constants (7 atoms): 1 s on 4 vCPUs (AMD EPYC).", "Together these used 59 vCPU-minutes."]}}